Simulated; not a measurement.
{"formula": "Pb2Mn2CrO9", "space_group": "P-1", "property": "band gap", "method": {"name": "HSE06, without phonons or spin–orbit coupling, but for the values that name the coupling", "program": "dft", "known_error": "In our tests on 44 magnetic insulators of 3d metals, HSE06 missed the measured gap, mostly an edge of absorption, by 0.7 eV on average, and was usually too wide."}, "notes": ["The least direct gap is taken within one spin.", "Excitations within a partly filled d shell can absorb light far below this gap.", "That is with the moments along c, and is only an estimate, since a magnet's band edges may be other states in the two methods.", "Coordinates of k are in the reciprocal axes of the conventional cell.", "The remaining notes are on the crystal's structure and ground state.", "r²SCAN+U can choose the wrong magnetic order, or give one to a crystal that really has none."], "caution": "The crystal's structure or ground state is in some doubt; see the notes after the results.", "values": {"band_gap_eV": 2.68, "gap_type": "indirect", "valence_top_at": "zone-boundary point k = (−0.5, 0.5, 0.5)", "conduction_bottom_at": "zone-boundary point k = (0.5, 0, 0)", "least_direct_gap_eV": 2.75, "least_direct_gap_at": "zone-boundary point k = (0.5, 0, 0)", "band_gap_with_spin_orbit_eV": 2.64, "sizes_of_the_largest_moments_within_atomic_spheres_μB": {"Mn": 2.61}}, "structure": {"cell": {"a": 5.018, "b": 7.582, "c": 10.391, "alpha": 91.49, "beta": 98.96, "gamma": 109.28}, "sites": [["Pb", "2i", -0.0114, 0.1072, 0.3231], ["Pb", "2i", 0.4004, 0.4626, 0.7613], ["Mn", "2i", 0.0983, 0.6955, -0.0015], ["Mn", "2i", 0.3034, 0.1055, 0.0065], ["Cr", "2i", 0.3115, 0.7348, 0.4511], ["O", "2i", 0.0509, 0.8268, 0.4353], ["O", "2i", 0.0548, 0.9066, 0.0958], ["O", "2i", 0.0792, 0.4859, 0.8963], ["O", "2i", 0.1906, 0.5146, 0.3946], ["O", "2i", 0.2412, 0.2867, 0.1091], ["O", "2i", 0.3295, 0.8904, 0.9028], ["O", "2i", 0.4528, 0.1525, 0.6347], ["O", "2i", 0.4546, 0.7618, 0.6088], ["O", "2i", 0.4677, 0.7283, 0.0897]], "relaxed_in": "r²SCAN+U (U = 1.7 eV on Mn and 1 eV on Cr)", "starting_structure": "a measured one from the Crystallography Open Database"}, "ground_state": {"method": "r²SCAN+U", "program": "dft", "energy_above_hull_meV_per_atom": 0, "band_gap_eV": 1.75, "band_gap_with_spin_orbit_eV": 1.71, "magnetic_order": "ferromagnetic", "kind_of_order_is_decided_in_this_method": false}, "notes_on_the_results": {"notes": ["Both edges belong to the majority spin.", "The gap with spin–orbit coupling is HSE06's, less the 0.04 eV that the coupling takes from the gap in r²SCAN+U on this structure.", "The remaining notes are on the crystal's structure and ground state.", "The magnetic order is undecided, since the lowest states are too close to rank with confidence.", "The gap depends on the order: in r²SCAN+U and on the same k-points, another state, with opposed spins and no net moment, has a gap that is 0.27 eV wider."]}, "run_times": {"this_property": ["HSE06 single point with band energies (28 atoms, 24 k-points, bands at 5 k-points, spin-polarised): 2.3 min on 16 vCPUs (AMD EPYC)."]}}